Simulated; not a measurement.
{"formula": "NaAgS5", "space_group": "P2/c", "property": "Bader charges", "method": {"name": "r²SCAN+rVV10, with Bader's analysis of the density", "program": "our DFT code", "known_error": "In our tests on over 100 crystals, our DFT code's and VASP's mean charges of an element differed by 0.01 e in the median, and by about 0.3 e at most, in perchlorates, where our DFT code's match a calculation with all the electrons."}, "notes": ["Sites are numbered by element in the order of the structure's list, and are given only where an element's atoms differ by 0.05 e or more.", "A Bader charge is not an oxidation state: in a salt it's usually smaller, and in an alloy it also counts how the atoms share the space.", "Our own script averages the atoms' charges, and gives any maximum of the density on a bond between two like atoms of a non-metal or metalloid to those atoms.", "The remaining notes are on the crystal's structure and ground state.", "r²SCAN+rVV10 puts Cu's and Ag's filled d levels too high, so such a compound's gap is typically 0.6 to 1.1 eV too narrow, and can close."], "values": {"mean_charges_e": {"Na": 0.86, "Ag": 0.41, "S": -0.25}, "charges_of_unlike_sites_e": {"S1": -0.01, "S2": -0.52, "S3": -0.11}, "mean_basin_volumes_Å3": {"Na": 9.5, "Ag": 22.3, "S": 26.1}}, "structure": {"cell": {"a": 8.542, "b": 4.35, "c": 10.455, "beta": 123.36}, "sites": [["Na", "2e", 0, 0.2079, 0.25], ["Ag", "2b", 0.5, 0.5, 0], ["S", "2f", 0.5, 0.8855, 0.25], ["S", "4g", 0.2077, 0.2818, 0.9385], ["S", "4g", 0.2683, 0.1656, 0.1528]], "relaxed_in": "r²SCAN+rVV10", "starting_structure": "a calculated one from the Alexandria database"}, "ground_state": {"method": "r²SCAN+rVV10", "program": "our DFT code", "energy_above_hull_meV_per_atom": 60, "magnetic_order": "none"}, "run_times": {"this_property": ["Our DFT code, r²SCAN+rVV10 single point with Bader charges (14 atoms, 120 k-points): 6 s on 16 vCPUs (AMD EPYC)."]}}